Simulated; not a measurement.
{"series": "Mo((CH3)3CN)2(N(CH3)2)2*, on the clean faces of conductors", "what_changes": "the face", "about": "These values are gathered from the members' own records, and the series may have further members that aren't given here. A pair of members is compared in the methods that have both. The methods disagree on it if two put it in opposite orders, each by more than any stated margin, and it's otherwise too close to tell if one is within that margin. Signs are counted likewise. A percentage is null where the mean size is within the margin. Agreement between methods doesn't show that they're right.", "quantities": [{"quantity": "the energy of Mo((CH3)3CN)2(N(CH3)2)2(g) → Mo((CH3)3CN)2(N(CH3)2)2*, in eV", "methods_and_checks": ["Plane-wave PAW DFT. rev-vdW-DF2 made the structures and vibrations, from starts that learned potentials proposed, and r²SCAN+rVV10, optB88-vdW and RPBE are single points on those structures. optB88-vdW is close kin to rev-vdW-DF2, so their agreement shows little, and RPBE has no dispersion, so it binds large fragments too weakly. A star marks what is adsorbed. Each fragment is alone in its cell on a clean face, where a film that grows is crowded and rough. Energies are electronic, with no zero-point energy unless they say so. Against 9 binding energies of H, O and small molecules on Ru, Rh and Ir, derived from measurements, the mean absolute error was 0.33 eV (29% of the mean size) in rev-vdW-DF2, 0.49 (43%) in r²SCAN+rVV10, 0.33 (29%) in optB88-vdW and 0.29 (25%) in RPBE. In rev-vdW-DF2, all of them were too strong. RPBE's error is mostly that of NH₃ and two alkanes, which it binds too weakly or not at all. In rev-vdW-DF2, 7 differences between them of over 0.2 eV (0.61 on average) were 25% off, and 100% had the right sign. So rev-vdW-DF2 missed our pass mark (0.2 eV and 25%, with differences under 50% off and 85% right in sign). Trends between faces are barely tested. No measured case had a halogen, a precursor or a large ligand, or was on Mo or a compound. In all 26 whole reactions that were checked against tabulated enthalpies (of metal halides, carbonyls and RuO₄), all four methods put the way from the gaseous precursor to the film too far uphill, by a mean 1.6 to 1.9 eV a molecule (47% to 57% of the mean size). Their spread doesn't show this error, and how it's shared among the steps is unknown."], "members": [{"member": "Mo(110)", "rev-vdW-DF2": -4.68, "r²SCAN+rVV10": -5.28, "optB88-vdW": -4.69, "RPBE": -0.43}, {"member": "Mo(111)", "note": "In DFT 2 of its 4 starts didn't stay whole, and the lowest of those became Mo((CH3)3CN)2(N(CH3)2)* + N(CH3)2*, so this minimum may be a high and short-lived one, whose energy is no guide to how strongly the face binds it.", "rev-vdW-DF2": -4.77, "r²SCAN+rVV10": -5.59, "optB88-vdW": -4.68, "RPBE": -0.34}, {"member": "Mo(321)", "note": "In DFT 3 of its 7 starts didn't stay whole, and the lowest of those became Mo((CH3)3CN)2(N(CH3)2)* + N(CH3)2*, so this minimum may be a high and short-lived one, whose energy is no guide to how strongly the face binds it.", "rev-vdW-DF2": -4.97, "r²SCAN+rVV10": -5.71, "optB88-vdW": -4.96, "RPBE": -0.73}, {"member": "Mo₃Si(110)", "rev-vdW-DF2": -3.22, "r²SCAN+rVV10": -3.54, "optB88-vdW": -3.31, "RPBE": 0.46}, {"member": "Mo₅Si₃(110)", "note": "In DFT 1 of its 4 starts didn't stay whole, and the lowest of those became Mo((CH3)3CN)2(N(CH3)2)* + N(CH3)2*, so this minimum may be a high and short-lived one, whose energy is no guide to how strongly the face binds it.", "rev-vdW-DF2": -2.28, "r²SCAN+rVV10": -2.6, "optB88-vdW": -2.44, "RPBE": 0.24}, {"member": "hexagonal MoSi₂(10-11)", "note": "In DFT 2 of its 4 starts didn't stay whole, and the lowest of those became Mo((CH3)3CN)2(N(CH3)2)* + N(CH3)2*, so this minimum may be a high and short-lived one, whose energy is no guide to how strongly the face binds it.", "rev-vdW-DF2": -2.34, "r²SCAN+rVV10": -2.81, "optB88-vdW": -2.41, "RPBE": 0.9}, {"member": "tetragonal MoSi₂(110)", "rev-vdW-DF2": -3.18, "r²SCAN+rVV10": -3.31, "optB88-vdW": -3.28, "RPBE": 0.59}, {"member": "tetragonal MoSi₂(112)", "rev-vdW-DF2": -3.08, "r²SCAN+rVV10": -3.47, "optB88-vdW": -3.25, "RPBE": -0.06}, {"member": "β-Mo₂N(001)", "rev-vdW-DF2": -5.46, "r²SCAN+rVV10": -6.24, "optB88-vdW": -5.58, "RPBE": -0.86}], "agreement": {"margin": 0.05, "all methods but RPBE": {"on_each_member's_sign": {"agree": 9, "disagree": 0}, "on_each_pair's_order": {"agree": 32, "disagree": 1, "too_close_to_tell": 3}}, "all methods": {"on_each_member's_sign": {"agree": 5, "disagree": 4}, "on_each_pair's_order": {"agree": 29, "disagree": 6, "too_close_to_tell": 1}}, "r²SCAN+rVV10 against rev-vdW-DF2": {"on_each_member's_sign": {"agree": 9, "disagree": 0}, "on_each_pair's_order": {"agree": 34, "disagree": 1, "too_close_to_tell": 1}, "mean_difference": -0.508, "mean_absolute_difference_as_percent_of_the_mean_size": 13.4, "mean_absolute_difference_in_changes_between_members_as_percent_of_their_mean_size": 20.4}, "optB88-vdW against rev-vdW-DF2": {"on_each_member's_sign": {"agree": 9, "disagree": 0}, "on_each_pair's_order": {"agree": 32, "disagree": 0, "too_close_to_tell": 4}, "mean_difference": -0.0689, "mean_absolute_difference_as_percent_of_the_mean_size": 2.4, "mean_absolute_difference_in_changes_between_members_as_percent_of_their_mean_size": 7.1}, "RPBE against rev-vdW-DF2": {"on_each_member's_sign": {"agree": 5, "disagree": 4}, "on_each_pair's_order": {"agree": 29, "disagree": 6, "too_close_to_tell": 1}, "mean_difference": 3.75, "mean_absolute_difference_as_percent_of_the_mean_size": 99.3, "mean_absolute_difference_in_changes_between_members_as_percent_of_their_mean_size": 59.4}}}]}